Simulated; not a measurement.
{"formula": "Hf2Fe2Al", "space_group": "Cmmm", "property": "Bader charges", "method": {"name": "r²SCAN, with Bader's analysis of the density", "program": "our DFT code", "known_error": "In our tests on over 100 crystals, our DFT code's and VASP's mean charges of an element differed by 0.01 e in the median, and by about 0.3 e at most, in perchlorates, where our DFT code's match a calculation with all the electrons."}, "notes": ["A Bader charge is not an oxidation state: in a salt it's usually smaller, and in an alloy it also counts how the atoms share the space.", "Our own script averages the atoms' charges, and gives any maximum of the density on a bond between two like atoms of a non-metal or metalloid to those atoms.", "Electrons between the atoms, as in an electride, count as an atom's unless the density has a maximum there.", "The values leave out spin–orbit coupling.", "The remaining notes are on the crystal's structure and ground state.", "r²SCAN puts the magnetic metals Cr, Fe and Co too low in energy beside many of their compounds, so one that has been made can seem unstable, most of all where that element is among its competing phases.", "r²SCAN can give a metal moments that are too large, or that the real one lacks, and can choose the wrong order."], "structure": {"cell": {"a": 3.59, "b": 13.595, "c": 3.391}, "sites": [["Hf", "4i", 0, 0.1263, 0], ["Fe", "4j", 0, 0.3041, 0.5], ["Al", "2c", 0.5, 0, 0.5]], "relaxed_in": "r²SCAN", "starting_structure": "a guess, made by putting other elements into a structure that a learned potential had relaxed, and scaling its cell"}, "values": {"mean_charges_e": {"Hf": 1.24, "Fe": -1.14, "Al": -0.2}, "mean_basin_volumes_Å3": {"Hf": 15.5, "Fe": 16.8, "Al": 18.0}}, "ground_state": {"method": "r²SCAN", "program": "our DFT code", "energy_above_hull_meV_per_atom": 190, "magnetic_order": "ferromagnetic"}, "run_times": {"this_property": ["Our DFT code, r²SCAN single point with Bader charges (5 atoms, 1,188 k-points, spin-polarised): 1.8 min on 4 vCPUs (AMD EPYC)."]}}